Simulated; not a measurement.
{"formula": "SrCl2·2H2O", "space_group": "C2/c", "property": "electric field gradients and quadrupole couplings", "method": {"name": "r²SCAN+rVV10", "program": "dft", "known_error": "In our tests on 74 crystals, 83 quadrupole couplings of various elements lay typically 10% from the measured ones, and within 25% four times in five, though small ones can be far off."}, "notes": ["The gradients are for atoms at rest. Vzz is the tensor's principal value of largest size. A coupling is the size of eQVzz/h, for the isotope's tabulated quadrupole moment Q (Stone, IAEA, INDC(NDS)-0833, 2021). A site's number counts its element's sites in the structure's order.", "Our tests had no ²H. Where water or a CH₃, NH₃ or NH₄ group turns, a measured coupling is an average, and can be far smaller.", "The remaining notes are on the crystal's structure and ground state.", "The gap in r²SCAN+rVV10 is typically 20 to 30% too narrow, by our tests."], "caution": "Some of these results are doubtful; see the notes after them.", "structure": {"cell": {"a": 11.596, "b": 6.359, "c": 6.633, "beta": 106.23}, "sites": [["Sr", "4e", 0, 0.2391, 0.25], ["O", "8f", 0.1094, 0.0837, 0.9734], ["H", "8f", 0.1222, 0.1966, 0.8799], ["H", "8f", 0.1904, 0.0466, 0.057], ["Cl", "8f", 0.1477, 0.4068, 0.6564]], "relaxed_in": "r²SCAN+rVV10", "starting_structure": "a measured one, of the deuterated compound, from the Crystallography Open Database"}, "values": {"sites": {"Sr": {"Vzz_1e21_V_per_m2": 4.21, "asymmetry": 0.28, "isotope": "87Sr", "quadrupole_coupling_size_MHz": 31.1, "highest_NQR_line_MHz": 5.15}, "O": {"Vzz_1e21_V_per_m2": -12.8, "asymmetry": 0.87, "isotope": "17O", "quadrupole_coupling_size_MHz": 7.9, "highest_NQR_line_MHz": 2.14}, "H1": {"Vzz_1e21_V_per_m2": 3.33, "asymmetry": 0.12, "isotope": "2H", "quadrupole_coupling_size_MHz": 0.23, "highest_NQR_line_MHz": 0.18}, "H2": {"Vzz_1e21_V_per_m2": 3.75, "asymmetry": 0.11, "isotope": "2H", "quadrupole_coupling_size_MHz": 0.259, "highest_NQR_line_MHz": 0.201}, "Cl": {"Vzz_1e21_V_per_m2": 0.93, "asymmetry": 0.6, "Vzz_axis": "at 65° to the line to its nearest atom, an H", "isotope": "35Cl", "quadrupole_coupling_size_MHz": 1.84, "highest_NQR_line_MHz": 0.973}}}, "ground_state": {"method": "r²SCAN+rVV10", "program": "dft", "energy_above_hull_meV_per_atom": 0, "magnetic_order": "none"}, "notes_on_the_results": {"notes": ["By Löwdin's projections, Cl's p orbital along the axis of Vzz holds 1.83 electrons, and the two across it 1.86 each on average. These counts move charge from anions to cations, so they compare only between sites with like neighbours, and to about 0.03 electron. In our tests an imbalance of under 0.2 electron followed the gradient poorly.", "Where the asymmetry is near 1, Vzz's sign and axis say little."]}, "run_times": {"this_property": ["r²SCAN+rVV10 single point with electric field gradients (18 atoms, 180 k-points): 5 s on 16 vCPUs (Intel Xeon).", "r²SCAN+rVV10 single point (18 atoms, 180 k-points): 7 s on 16 vCPUs (AMD EPYC).", "Together these used 3.2 vCPU-minutes."]}}